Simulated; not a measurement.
{"formula": "Dy2Fe17C3", "space_group": "R-3m", "property": "magnetic moments under pressure", "method": {"name": "r²SCAN, from cells of slightly less and more volume with the shape and atoms relaxed, at 0 K", "program": "our DFT code", "known_error": "In our tests of r²SCAN on three strongly magnetic metals, the net moment's fall with pressure was within 12% of the measured one in two of them, but three times too small in YFe₂, and in 29 crystals whose d ln m/d ln V was 1 or more, another meta-GGA found no magnetic order in half, and typically differed by a factor of two in the rest; none of those tests used our PAW files with 4f in the core."}, "notes": ["The remaining notes are on the crystal's structure and ground state.", "Dy is calculated as trivalent, with its 4f electrons held in the core, so their moment and levels are left out. Its PAW file is pslibrary's, regenerated with an added f projector that was set by agreement with VASP.", "r²SCAN puts the magnetic metals Cr, Fe and Co too low in energy beside many of their compounds, so one that has been made can seem unstable, most of all where that element is among its competing phases.", "r²SCAN can give a metal moments that are too large, or that the real one lacks, and can choose the wrong order."], "structure": {"cell": {"a": 8.699, "c": 12.532}, "sites": [["Dy", "6c", 0, 0, 0.3414], ["Fe", "6c", 0, 0, 0.0963], ["Fe", "9d", 0.5, 0, 0.5], ["Fe", "18f", 0.2834, 0, 0], ["Fe", "18h", 0.1628, 0.8372, 0.1796], ["C", "9e", 0.5, 0, 0]], "relaxed_in": "r²SCAN", "starting_structure": "a calculated one from the Materials Project"}, "values": {"log_moment_slope_with_log_volume": 0.7, "hydrostatic_bulk_modulus_GPa": 154}, "ground_state": {"method": "r²SCAN", "program": "our DFT code", "energy_above_hull_meV_per_atom": 46, "magnetic_order_without_4f_moments": "ferromagnetic"}, "notes_on_the_results": {"notes": ["With 2% less and more volume (steps of 0.02 in ln V), and the shape and atoms relaxed, in the same magnetic order, the pressure changes by +3.21 and −2.96 GPa, which is a bulk modulus of 154 GPa. Each 1% of volume changes a by 0.36% and c by 0.28%.", "The integral of the spin density's size, which is 2.25 μB per atom, changes by −1.44% when squeezed and by +1.37% when stretched, so d ln m/d ln V is 0.70. The net moment changes by −0.542 and +0.489 μB per formula unit."]}, "run_times": {"this_property": ["Our DFT code, r²SCAN relaxation in a fixed cell, 5 runs (22 atoms, 400 k-points, spin-polarised): from 40 s to 74 s (both of those: 3 steps) on 16 vCPUs, summing to 4.9 min."]}}